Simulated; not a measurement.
{"formula": "Ga2SnTe", "space_group": "I-42d", "property": "infrared spectrum", "method": {"name": "r²SCAN+rVV10, from the harmonic vibrations at Γ and the Born charges, with the response to a field in r²SCAN", "program": "dft", "known_error": "In our tests of r²SCAN on 200 measured infrared and Raman lines of 41 crystals, half of the frequencies were within 1.6% and nine in ten within 7%, soft ones worst, but no intensity was compared with a measurement."}, "notes": ["By symmetry, the optical modes are A1 + 3B1, seen in Raman spectra alone; 3B2 + 6E, seen in both Raman and infrared spectra; and 2A2, seen in neither.", "Only a few kinds of bond are examined in naming a mode's motion, so it may also stretch others.", "The lines are at their harmonic, transverse frequencies. Stability away from Γ wasn't calculated. Intensities are areas, averaged over directions and for a mole of the formula as it's written. A relative one has the largest as 100, and is null where symmetry forbids the line. Brackets give the direction of the field that is absorbed. Only the main shares of the kinetic energy are given.", "The remaining notes are on the crystal's structure and ground state.", "The ground state's two gaps alone don't show whether spin–orbit coupling has inverted the bands.", "With spin–orbit coupling a gap in r²SCAN+rVV10 is usually too narrow, unless the bands are inverted, so it needn't be nearer the real one than the gap without."], "caution": "Some of these results are doubtful; see the notes after them.", "values": {"infrared_active_lines": 9, "strongest_line_cm-1": 160, "its_intensity_km_per_mol": 118, "total_intensity_km_per_mol": 448, "highest_polar_longitudinal_frequency_cm-1": 247, "lines": [{"frequency_cm-1": 48, "symmetry": "E (⊥ c)", "relative_intensity": 0, "raman_active": true, "kinetic_energy": "Ga 45%, Te 28%, Sn 27%"}, {"frequency_cm-1": 69, "symmetry": "E (⊥ c)", "relative_intensity": 0, "raman_active": true, "kinetic_energy": "Ga 49%, Sn 34%, Te 17%"}, {"frequency_cm-1": 73, "symmetry": "B2 (∥ c)", "relative_intensity": 7, "raman_active": true, "kinetic_energy": "Ga 38%, Sn 34%, Te 29%"}, {"frequency_cm-1": 74, "symmetry": "B1", "relative_intensity": null, "raman_active": true, "kinetic_energy": "Ga 40%, Sn 34%, Te 25%"}, {"frequency_cm-1": 123, "symmetry": "E (⊥ c)", "relative_intensity": 34, "raman_active": true, "kinetic_energy": "Te 63%, Sn 34%"}, {"frequency_cm-1": 130, "symmetry": "B1", "relative_intensity": null, "raman_active": true, "kinetic_energy": "Te 73%, Sn 19%", "motion": "stretches Ga–Te"}, {"frequency_cm-1": 154, "symmetry": "B2 (∥ c)", "relative_intensity": 98, "raman_active": true, "kinetic_energy": "Ga 61%, Te 38%", "motion": "stretches Ga–Te"}, {"frequency_cm-1": 159, "symmetry": "A2", "relative_intensity": null, "raman_active": false, "kinetic_energy": "Ga 100%", "motion": "stretches Ga–Te"}, {"frequency_cm-1": 160, "symmetry": "E (⊥ c)", "relative_intensity": 100, "raman_active": true, "kinetic_energy": "Te 51%, Ga 47%", "motion": "stretches Ga–Te"}, {"frequency_cm-1": 169, "symmetry": "A1", "relative_intensity": null, "raman_active": true, "kinetic_energy": "Ga 100%"}, {"frequency_cm-1": 201, "symmetry": "B1", "relative_intensity": null, "raman_active": true, "kinetic_energy": "Ga 52%, Sn 47%"}, {"frequency_cm-1": 202, "symmetry": "E (⊥ c)", "relative_intensity": 89, "raman_active": true, "kinetic_energy": "Ga 57%, Sn 35%"}, {"frequency_cm-1": 210, "symmetry": "A2", "relative_intensity": null, "raman_active": false, "kinetic_energy": "Ga 100%"}, {"frequency_cm-1": 236, "symmetry": "E (⊥ c)", "relative_intensity": 32, "raman_active": true, "kinetic_energy": "Ga 63%, Sn 37%"}, {"frequency_cm-1": 246, "symmetry": "B2 (∥ c)", "relative_intensity": 19, "raman_active": true, "kinetic_energy": "Ga 65%, Sn 35%"}]}, "structure": {"cell": {"a": 6.16, "c": 12.425}, "sites": [["Ga", "8d", 0.2319, 0.25, 0.125], ["Sn", "4a", 0, 0, 0], ["Te", "4b", 0, 0, 0.5]], "relaxed_in": "r²SCAN+rVV10", "starting_structure": "a calculated one from the Alexandria database"}, "ground_state": {"method": "r²SCAN+rVV10", "program": "dft", "energy_above_hull_meV_per_atom": 41, "magnetic_order": "none"}, "notes_on_the_results": {"notes": ["The second strongest line, at 154 cm⁻¹, is 98% as strong as the strongest, so a small error could make them change places.", "The Born charges, as means over directions and each element's atoms, are 1.66 for Ga, −0.37 for Sn and −2.96 for Te. A line's dipole needn't follow from the mean Born charges, since their principal values run from 1.22 to 2.10 for Ga.", "Spin–orbit coupling may invert the bands, and these values, which leave it out, could then be far off.", "The remaining notes are on the crystal's structure and ground state.", "In r²SCAN+rVV10, a gap as narrow as this crystal's is often half the real one, or less."]}, "run_times": {"this_property": ["r²SCAN+rVV10 finite-difference Γ-point phonons with their ground state (8 atoms, 144 k-points): 2.1 min on 4 vCPUs (Intel Xeon 6975P-C).", "r²SCAN DFPT permittivity and Born charges with their ground state (8 atoms, 144 k-points, further k-points of its own for the field's response): 2.6 min on 4 vCPUs (AMD EPYC 9R45).", "Together these used 19 vCPU-minutes."]}}